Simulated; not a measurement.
{"formula": "SrAuScTe3", "space_group": "Cmcm", "property": "spin–orbit splittings at the band edges", "method": {"name": "r²SCAN with spin–orbit coupling", "program": "dft", "known_error": "In our tests on 11 semiconductors with no atom heavier than tellurium, r²SCAN's split-off energies were typically 5% under the measured ones (in Carrier and Wei, arXiv:cond-mat/0403409), while its gaps are usually too narrow, and its spin splittings have had only one test against measurement (Sakano et al., arXiv:1205.3005)."}, "notes": ["The bands, and so the gap, were made self-consistent with spin–orbit coupling, with no atom moved.", "The crystal has an inversion, which with time reversal keeps every level twofold, so no band's spins are split.", "Coordinates of k are in the reciprocal axes of the conventional cell.", "The remaining notes are on the crystal's structure and ground state.", "Without spin–orbit coupling, a narrow gap in r²SCAN+rVV10 of a compound of Sb, Te, Hg or Tl can be too wide as well as too narrow.", "With spin–orbit coupling a gap in r²SCAN+rVV10 is usually too narrow, so it needn't be nearer the real one than the gap without."], "caution": "Some of these results are doubtful; see the notes after them.", "values": {"r²SCAN_gap_without_the_coupling_eV": 0.54, "r²SCAN_gap_with_the_coupling_eV": 0.37, "valence_top_at": "Γ", "conduction_bottom_at": "zone-boundary point k = (0, 1, 0)", "valence_spin_splitting_meV": 0, "valence_spin_splitting_coefficient_α_eV_Å": 0, "conduction_spin_splitting_meV": 0, "conduction_spin_splitting_coefficient_α_eV_Å": 0}, "structure": {"cell": {"a": 4.273, "b": 14.382, "c": 11.14}, "sites": [["Sr", "4c", 0, 0.2331, 0.25], ["Au", "4c", 0, 0.539, 0.25], ["Sc", "4a", 0, 0, 0], ["Te", "4c", 0, 0.9151, 0.25], ["Te", "8f", 0, 0.3606, 0.5441]], "relaxed_in": "r²SCAN+rVV10", "starting_structure": "a calculated one from the Alexandria database"}, "ground_state": {"method": "r²SCAN+rVV10", "program": "dft", "energy_above_hull_meV_per_atom": 54, "magnetic_order": "none"}, "notes_on_the_results": {"notes": ["Without the coupling, the valence edge at Γ has three levels within 519 meV. With it, the second pair of levels there lies 287 meV lower than the first, and the third 912 meV lower. The closest fit to one threefold level has a split-off energy of 661 meV. That doesn't count as a value, since levels so far apart may be unrelated, and fit by chance.", "Without the coupling, the conduction edge isn't a threefold level that lies clear of the other bands, so it gets no split-off energy."]}, "run_times": {"this_property": ["r²SCAN single point, 2 runs (12 atoms): 9 s (24 k-points) and 15 s (108 k-points) on 4 vCPUs (AMD EPYC).", "r²SCAN single point with band energies (12 atoms, 80 k-points, bands at 100 k-points): 22 s on 16 vCPUs (AMD EPYC).", "r²SCAN single point with band energies (12 atoms, 80 k-points, bands at 8 k-points): 15 s on 4 vCPUs (AMD EPYC).", "r²SCAN+SOC single point with band energies (12 atoms, 81 k-points, with a search for the band edges over many further k-points): 22 s on 16 vCPUs (AMD EPYC).", "Together these used 14 vCPU-minutes."]}}